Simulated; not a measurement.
{"formula": "Nd2Zr2O7", "space_group": "Fd-3m", "property": "vacancy", "of": {"defect": "Nd vacancy", "charge": 0}, "method": {"name": "r²SCAN supercell, relaxed in a fixed cell", "program": "our DFT code", "known_error": "In 25 pure metals the vacancy's energy was 0.3 eV from the measured one on average and up to 1.1 eV off, and five vacancies other than O's in compounds with a gap were 0.2 to 1.1 eV too low; no alloy or metallic compound was checked, and of magnetic compounds only two oxides, whose O vacancies were 0.3 and 0.9 eV too high."}, "notes": ["Only the neutral defect was calculated, though in a crystal with a gap a charged one may cost less.", "The remaining notes are on the crystal's structure and ground state.", "Nd is calculated as trivalent, with its 4f electrons held in the core, so their moment and levels are left out. Its PAW file is pslibrary's, regenerated with an added f projector that was set by agreement with VASP.", "The gap in r²SCAN is usually too narrow, but the 4f levels that are left out, above all Pr's and Tb's, can really lie inside a wide gap, and make the real one narrower still."], "caution": "The crystal's structure or ground state is in some doubt; see the notes after the results.", "values": {"formation_energy_with_its_atom_put_in_its_element_eV": null, "element_as": null, "change_of_net_moment_without_4f_moments_muB": null}, "structure": {"origin_choice": 2, "cell": {"a": 10.709}, "sites": [["Nd", "16c", 0, 0, 0], ["Zr", "16d", 0.5, 0.5, 0.5], ["O", "8a", 0.125, 0.125, 0.125], ["O", "48f", 0.4157, 0.125, 0.125]], "relaxed_in": "r²SCAN", "starting_structure": "a measured one from the Crystallography Open Database"}, "ground_state": {"method": "r²SCAN", "program": "our DFT code", "energy_above_hull_meV_per_atom": 0, "magnetic_order_without_4f_moments": "none"}, "notes_on_the_results": {"notes": ["Its energy isn't settled. With the atom put back, the supercell doesn't return to the crystal's state, but stays 0.61 eV above it. In a supercell of 88 atoms that repeats every 10.7 Å, the calculation gave 12.82 eV for the vacancy, against double hcp Nd (space group P6_3/mmc). Relaxed again without the vacancy, the supercell stays 0.61 eV above the undistorted crystal, so the vacancy is set against the undistorted one, with only 0.05 eV taken off for that. The cell's net moment changed by 1.00 μB. A lone vacancy's energy in this crystal may be very different, so nothing here counts as a value. A learned potential (PET-OMat) gave DFT its first guess. Five further starting structures for DFT had a new bond between two of the vacancy's anions, or one anion moved into the empty site. One of the second kind gave the lowest form.", "The remaining notes are on the crystal's structure and ground state.", "Learned potentials relaxed some other structures of this formula and put them higher, and DFT didn't calculate them, so one may still be lower."]}, "run_times": {"this_property": ["The learned potential PET-OMat, relaxations of a supercell with a vacancy (87 atoms, 1 defect position): 1.9 min on 16 vCPUs (AMD EPYC).", "Our DFT code, r²SCAN relaxation in a fixed cell, 17 runs (4 k-points): from 16 s (87 atoms, 5 steps) to 2.0 min (87 atoms, spin-polarised, 16 steps) on 16 vCPUs (AMD EPYC), summing to 14 min.", "Our DFT code, r²SCAN single point, 20 runs: from 15 s (87 atoms, 4 k-points, spin-polarised) to 3.0 min (87 atoms, 3×3×3 k-mesh, spin-polarised) on 16 vCPUs (AMD EPYC), summing to 15 min.", "Our DFT code, r²SCAN single point, 2 runs (22 atoms): 4 s (16 k-points) and 8 s (108 k-points) on 4 vCPUs.", "Together these used 8.2 vCPU-hours.", "Its runs, timed or not, include those on the perfect crystal, but not any shared ones behind its element's energy."]}}